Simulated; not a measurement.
{"formula": "Na4La3ScTe8", "space_group": "R-3m", "property": "orbital make-up of the electronic states", "method": {"name": "r²SCAN+rVV10, with Löwdin's projections of the states", "program": "our DFT code", "known_error": "In our tests on 61 crystals, our DFT code and VASP agreed within 0.05 eV on a centre and 1 point on a share nine times in ten, but another choice of orbitals often changes a share by 10 to 60% of itself, and typically moves a centre by 0.1 eV, or by 0.3 for an early metal's d and 0.7 for a metal's p."}, "notes": ["Our DFT code projects the states on free atoms' orbitals, made orthogonal by Löwdin's method, and our own script averages over energy, so counts and shares are approximate.", "A shell's centre is the mean energy of the middle 80% of its filled states, over all its element's atoms, and its marks are the means around their 10% and 90% points. Its count includes its share of the bonds, so a formally empty shell has one too.", "Energies are from the valence-band top, and states are counted down to −12 eV, or −17 for La 5d, Sc 3d, Te 5s and Te 5p. A shell may have gaps between its marks, so its centre is a mean and needn't be a level. Weight in a distant band can pull a mark far out, and the centre too.", "The shares of the highest filled and the lowest empty state are means over any states that are degenerate with them. Those within 0.3 eV can differ, since a flatter band nearby can outweigh that state.", "The rest of the states lies in shells that aren't named, such as most elements' outer s, or in no orbital, as between the atoms. Most metals' empty p shells aren't projected on, so their neighbours' counts and shares take in part of that weight.", "The d shells of La and Sc are wide enough to take in part of the neighbours' states, so their weight in the filled states can be too high.", "The f shell of La is empty in the free atom, so its count is mixed in from other states, and its weight in the filled states depends much on the projection.", "These states are calculated without spin–orbit coupling, which would split Te 5p.", "The remaining notes are on the crystal's structure and ground state.", "The gap in r²SCAN+rVV10 is typically 20 to 30% too narrow, by our tests.", "With spin–orbit coupling a gap in r²SCAN+rVV10 is usually too narrow, so it needn't be nearer the real one than the gap without."], "values": {"filled_shells": {"La 5d": {"electrons_per_atom": 1.9, "centre_eV": null, "lower_mark_eV": null, "upper_mark_eV": -0.9}, "La 4f": {"electrons_per_atom": 0.2, "centre_eV": -0.86, "lower_mark_eV": -3.1, "upper_mark_eV": -0.2}, "Sc 3d": {"electrons_per_atom": 1.6, "centre_eV": -1.63, "lower_mark_eV": null, "upper_mark_eV": -0.9}, "Te 5s": {"electrons_per_atom": 1.8, "centre_eV": -9.91, "lower_mark_eV": -10.3, "upper_mark_eV": -9.5}, "Te 5p": {"electrons_per_atom": 4.8, "centre_eV": -1.5, "lower_mark_eV": -2.7, "upper_mark_eV": -0.5}}, "shares_within_0.3_eV_of_the_valence_band_top_percent": {"Te 5p": 89, "La 4f": 6, "La 5d": 2, "Sc 3d": 1, "the rest": 2}, "shares_within_0.3_eV_of_the_conduction_band_bottom_percent": {"La 5d": 41, "Sc 3d": 41, "Te 5p": 7, "La 4f": 2, "the rest": 8}, "shares_of_the_highest_filled_state_percent": {"Te 5p": 91, "La 4f": 8, "the rest": 1}, "shares_of_the_lowest_empty_state_percent": {"La 5d": 52, "Sc 3d": 33, "Te 5p": 7, "Te 5s": 1, "the rest": 7}}, "structure": {"cell": {"a": 9.048, "c": 22.216}, "sites": [["Na", "3a", 0, 0, 0], ["Na", "9e", 0.5, 0, 0], ["La", "9d", 0.5, 0, 0.5], ["Sc", "3b", 0, 0, 0.5], ["Te", "6c", 0, 0, 0.2497], ["Te", "18h", 0.1566, 0.8434, 0.5787]], "relaxed_in": "r²SCAN+rVV10", "starting_structure": "a calculated one from the Alexandria database"}, "ground_state": {"method": "r²SCAN+rVV10", "program": "our DFT code", "energy_above_hull_meV_per_atom": 21, "magnetic_order": "none"}, "notes_on_the_results": {"notes": ["Part of La 5d lies far down, among the s bands, which pull its lower mark down to −8.7 eV, and can pull its centre too, which comes out at −2.31 eV, so neither is given as a value.", "Part of Sc 3d lies far down, among the s bands, which pull its lower mark down to −5.5 eV, so that isn't given as a value."]}, "run_times": {"this_property": ["Our DFT code, r²SCAN+rVV10 single point with density of states (16 atoms, 4×4×4 k-mesh, 8×8×8 k-mesh for the density of states): 89 s on 16 vCPUs (Intel Xeon)."]}}